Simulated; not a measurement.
{"defect": "a dangling bond on Si, backed by two Si and one O", "passivant": "H", "place": "0.8 Å into the Si from interface 2, stretched Si(001) under SiO₂", "stack": "SiO₂ on stretched Si(001)", "series": ["H on the dangling bonds in a stack of SiO₂ on stretched Si(001)", "H, at the dangling bond that H111 leaves in a stack of SiO₂ on Si(001) (model 3), and in stacks of the same bonding, by the stack's biaxial strain"], "model": "The clean cell has 208 atoms and is 11.1 × 11.1 Å in the plane. It repeats 18 Å of Si and 12 Å of amorphous SiO₂, with no vacuum. In the plane the Si is stretched by 1.5% from r²SCAN's lattice constant (a = 5.444 Å), and the oxide with it. The film is one small, fully bonded network of about 2.1 g/cm³, which stands in for the glass. The channel's atoms with one, two and three bonds to O number 2, 5 and 2 at interface 1, and 2, 5 and 0 at interface 2. The cell has the bonds of a model of SiO₂ on Si(001). That is one of 48 networks that were annealed by switching bonds under a model of springs, with six H atoms on chosen sorts of site. The learned potential PET-MAD relaxed the lowest, and r²SCAN chose among eight for a low energy, a clean gap, a small field in the channel and a usual density. The cell was aged until 47 anneals and pushes with PET-MAD proposed nothing that r²SCAN put 0.01 eV lower. r²SCAN then relaxed its atoms and its period. A real interface has many local structures, and this is only one. The disorder of so small a cell leaves a built-in field of about 0.5 V/nm in the film, in HSE06, which shifts its levels with depth.", "method": "Plane-wave PAW DFT in our DFT code, with waves that fade out about a cutoff of 510 eV and end at 561, the one k-point (¼, ¼, ¼) and 0.01 eV of Gaussian smearing. The meta-GGA r²SCAN and the screened hybrid HSE06 each relaxed all the atoms, at a fixed lattice. The learned potential PET-MAD, which knows no charge, relaxed 11 starts of the bare defect and 13 with the passivant, and proposed their forms. Rough neutral single points, and then the relaxed states' orbitals, suggested which charges could be stable with the Fermi level between about -1.6 and 2.5 eV on HSE06's scale below. No charge past ±4 was tried, nor past ±2 in a cell that differs from the clean one only by an O atom or an added H. r²SCAN relaxed the likeliest forms, and any that were built by rule, with the charge +1, 0 or −1 when bare and 0 with the passivant. In each charge that the passivated one held, it also relaxed any new form among the lowest two that another learned potential found from those forms and 32 or more distortions. HSE06 relaxed the lowest of them, and further starts. Each charge's lowest state was then solved again with a free spin and a search for lower electronic states. A charge counts only if it stays at the defect, and its periodic images are removed by this study's own solution of Komsa and Pasquarello's model for layered dielectrics. The single points are only of the charges that HSE06 holds. So small a cell can't show a shallow level. A layer's band edges are calculated apart, in the same functional on a k-mesh, and lined up by the potential at its inner atoms. They are the bulk material's, and lack a thin layer's confinement, though a monolayer's are those of the lone sheet. A crystal's have r²SCAN's shift from spin–orbit coupling, which nothing else has, and a glass's lie in the tails of its bands. No energy has vibrations or temperature.", "known_errors": "Against 10 measured activation energies of H₂'s reaction with dangling bonds and of the H's loss, with zero-point terms, HSE06 was 0.35 eV off on average (16% of their size). That missed our marks, but beat predicting no change between like cases. The others' mean misses were: HISS 0.36 eV (17%), r²SCAN 0.39 eV (18%). At the Si and Ge of a channel, its barriers counted from H₂ in the gas were on average 0.33 eV too low (21%), and its energies to free an H atom 0.48 eV too high (18%). Some of the measured barriers count from H₂ dissolved in the oxide, which could move that first error by 0.1 eV (6%) either way. Those are all in Si, SiGe, SiC or SiO₂, and no other material's, passivant's or step's energy was checked. r²SCAN's anharmonic X–H stretches were on average 2.6% from 12 measured ones, some of them on free surfaces. That failed our check, as it did no better between like cases than predicting no change. Against 10 measured levels of dangling bonds at Si and SiC under SiO₂, HSE06 was 0.58 eV off on average (28% of the gap). That failed our check, as it did no better between like cases than predicting no change. On Si its +1/0 levels were on average 0.31 eV too low (28%), and its 0/−1 levels 0.13 eV too high (12%). On SiC those of a C adatom over a second-layer C, which may not be the measured centre, were 2.01 eV too high (62%). Against 46 measured levels of main-group defects in bulk crystals, placed in the middle of such stacks' channels, HSE06 gave a value for 43, and was 0.13 eV off on average (7% of the gap). That missed our marks, but beat predicting no change between like cases. Against 24 measured levels of transition metals placed likewise, HSE06 was 0.18 eV off on average (13% of the gap). That passed our check. Against 9 measured levels in insulators, which are less surely assigned, HSE06 gave a value for 7, and was 0.54 eV off on average (8% of the insulator's calculated gap), mostly too low. That missed our marks, but beat predicting no change between like cases. Against 36 measured valence offsets at insulators, HSE06 was 0.73 eV off on average (36% of their size), mostly too low. That missed our marks, but beat predicting no change between like cases. HSE06's isotropic hyperfine couplings were a median of 22% from 9 measured ones. That missed our marks, but beat predicting no change between like cases. A 4×4 k-mesh moved r²SCAN's formation energies of seven defects by up to 0.03 eV (about 1%) in a stack on Si that is 12 Å wide, and a Si vacancy's by 0.18 eV (about 5%) in one of 11 Å. The search for forms had one round unless the method says two, and it can miss a lower one, above all in a glass. After one round, a harder search put some charge over 0.1 eV lower in r²SCAN in 18 of 70 random defects, by 0.55 eV on average (19% of those formation energies) and up to 1.3. After two, a third round did so in 8 of 50 others, by 0.47 eV on average (23% of those formation energies) and up to 1.0. A state with fewer than two unpaired electrons had our DFT code's light search for lower electronic states, and its standard one lowered none of 180 such states. In 139 defects, VASP's r²SCAN levels on the same structures differed by 0.02 eV on average (0.8% of the first layer's HSE06 gap). In 73 cases drawn at random, a wider search from another seed found a passivated form over 0.1 eV lower in r²SCAN for 21, by up to 3.44 eV (74% of its binding energy). In 69 cases, VASP's r²SCAN binding energy on the same structures differed by 0.03 eV on average (0.5%).", "notes": ["The passivated site is the clean stack's own, which was built round this H.", "In each charge the search preferred forms in which the passivant stays as a cap on that atom. One with other bonds can be lower.", "The lone interstitial: In HSE06's charge +1 it brings the new bonds Si55–H209 and Si64–H209. In HSE06's charge −1 it brings the new bond Si64–H209.", "Bare: At a level outside the gap of Si, one of the two charges would in time give its carrier to those bands. It stays at the defect here, since this thin cell's gap is wider or its own atoms hold it.", "With the passivant: No other charge was run, as no form had an orbital at the defect that could take one in that range. This cell can't show a shallow level."], "conventions": "Edges, levels and orbitals count from each functional's own valence edge of Si, where that layer comes nearest to the bare defect, though a lone interstitial inside that layer counts from the edge at its own place. A built-in field makes that edge vary with depth, which moves any energy that changes the charge. A binding energy is what it takes to remove the passivant, and a reaction energy is negative where passivation gives energy off. An energy at an edge or at mid-gap has the Fermi level there in Si, and each defect in its lowest held charge. Atoms keep their numbers in the clean stack, added ones follow those, and z runs across the layers. Each near atom is at its periodic image nearest the defect, so a bond may cross the cell's edge. An IAO charge is an atom's charge in our DFT code's intrinsic atomic orbitals.", "band_edges_eV": {"HSE06": {"Si": {"valence": 0.0, "conduction": 0.88}, "amorphous SiO₂": {"valence": -4.28, "conduction": 3.19}}, "HISS": {"Si": {"valence": 0.0, "conduction": 1.14}, "amorphous SiO₂": {"valence": -4.78, "conduction": 3.76}}, "TASK": {"Si": {"valence": 0.0, "conduction": 0.73}, "amorphous SiO₂": {"valence": -4.05, "conduction": 4.45}}, "r²SCAN": {"Si": {"valence": 0.0, "conduction": 0.51}, "amorphous SiO₂": {"valence": -3.68, "conduction": 2.68}}, "G₀W₀ from HSE06, in the bulk crystal, on HSE06's scale, with no like correction to the defect's levels": {"known_error": "G₀W₀'s edges aren't shown to be better than the hybrids'. It has no vertex terms or vibrations, its gap of Si is 1.41 eV, or 26% over the 1.12 measured at room temperature, and a start from r²SCAN made seven crystals' gaps 6 to 15% narrower.", "Si": {"valence": -0.55, "conduction": 0.61}}}, "binding_energy_eV": {"against a free H atom": {"with both in charge 0": {"HSE06": 3.36, "HISS": 3.43, "r²SCAN": 3.4}, "at the valence edge": {"HSE06": 2.91, "HISS": 2.86, "r²SCAN": 3.22}, "at mid-gap": {"HSE06": 3.35, "HISS": 3.43, "r²SCAN": 3.4}, "at the conduction edge": {"HSE06": 3.36, "HISS": 3.43, "r²SCAN": 3.4}}, "against interstitial H, as found at one place 8.2 Å into the Si": {"at the valence edge, where HSE06 gives that the charge +1": {"HSE06": 1.54, "r²SCAN": 1.96}, "at mid-gap, where HSE06 gives that the charge +1": {"HSE06": 2.42, "r²SCAN": 2.39}, "at the conduction edge, where HSE06 gives that the charge −1": {"HSE06": 2.48, "r²SCAN": 2.55}}}, "reaction_energy_at_mid-gap_eV": {"exchanging atoms with H₂ molecules": {"HSE06": -1.09, "HISS": -1.17, "r²SCAN": -1.06}}, "effect on the gap of Si": {"bare, it has a deep level in the gap; with the passivant, it is neutral across the gap": ["HSE06", "HISS", "r²SCAN"]}, "lowest_held_charges_as_the_Fermi_level_rises_through_that_gap": {"bare": {"HSE06": ["+1", "0"], "HISS": ["+1", "0"], "TASK": ["+1", "0"], "r²SCAN": ["+1", "0"]}, "passivated": {"HSE06": ["0"], "HISS": ["0"], "r²SCAN": ["0"]}}, "charge_transition_levels_eV": {"bare": {"+1/0": {"HSE06": 0.45, "HISS": 0.57, "TASK": 0.21, "r²SCAN": 0.17}, "0/−1": {"HSE06": 1.23, "HISS": 1.64, "TASK": 1.2, "r²SCAN": 1.04}}, "passivated": "No deep level was found."}, "agreement_of_the_functionals": {"spread_of_the_binding_energy_at_mid-gap": "0.08 eV, or 2% of HSE06's binding energy", "all_give_the_reaction_with_the_elements_one_sign": true, "all_give_one_effect_on_the_gap": true}, "bare_at_mid-gap_in_HSE06": [{"charge": "+1", "net_spin_moment_mu_B": 0, "atoms": [{"atom": "Si1", "bonds_angstrom": {"O154": 1.592, "Si10": 2.312, "Si9": 2.333}, "bond_angles_degrees": [115.7, 120.6, 120.7], "iao_charge": 0.88, "iao_charge_in_the_clean_stack": 0.69}], "largest_move_of_a_host_atom_angstrom": {"within 5 Å": 0.43, "beyond": 0.18}, "localised_orbitals": [{"eV": 0.69, "spin": "both", "filling": 0.0, "share_on_the_near_atoms": 0.72, "largest_shares": {"Si1": 0.38}}], "included_correction_for_periodic_images_eV": 0.06}], "passivated_in_HSE06": [{"charge": "0", "net_spin_moment_mu_B": 0, "atoms": [{"atom": "Si1", "bonds_angstrom": {"H111": 1.463, "O154": 1.64, "Si9": 2.352, "Si10": 2.36}, "bond_angles_degrees": [104.7, 105.5, 106.0, 109.6, 115.4, 116.0], "iao_charge": 0.69, "iao_charge_in_the_clean_stack": 0.69}, {"atom": "H111", "bonds_angstrom": {"Si1": 1.463}, "iao_charge": -0.11, "iao_charge_in_the_clean_stack": -0.11}], "distances_across_the_defect_angstrom": {"Si1–H111": 1.46}, "largest_move_of_a_host_atom_angstrom": {"within 5 Å": 0.0, "beyond": 0.01}, "included_correction_for_periodic_images_eV": 0.0, "near_atoms_angstrom": {"Si1": [-0.29, -0.46, 0.49], "H111": [0.29, 0.46, -0.49], "O154": [-1.15, -1.56, -0.37], "Si9": [-1.55, 0.91, 1.93], "O187": [2.29, 1.31, -0.62], "Si10": [1.26, -1.72, 1.75], "O178": [1.04, 0.82, -2.89], "Si129": [-1.96, -2.03, -1.68], "O156": [-2.13, 2.62, -0.56], "Si133": [2.48, 0.98, -2.19], "O189": [-2.63, -0.72, -2.39], "Si6": [-3.09, 2.08, 0.64], "Si2": [2.86, 2.45, 0.42], "Si17": [-0.09, 2.41, 3.06], "O207": [-0.53, 2.93, -2.58], "Si142": [-0.09, 1.75, -3.57], "O202": [3.25, -0.43, -2.43], "Si22": [-2.88, -0.45, 3.26], "Si19": [-0.13, -3.09, 3.11]}}], "hydrogen's_vibrations_in_r²SCAN": {"charge": "0", "stretches_with_only_that_bond's_atoms_moving_per_cm": [{"bond": "Si1–H111", "length_angstrom": 1.466, "with_H": {"harmonic": 2338, "anharmonic_fundamental": 2282}, "with_D": {"harmonic": 1682, "anharmonic_fundamental": 1653}}], "harmonic_modes_of_its_H_with_all_other_atoms_held_per_cm": [639, 779, 2305], "their_zero_point_energy_eV": {"H": 0.231, "D": 0.163}}, "run_times": ["r²SCAN relaxation in our DFT code, 38 runs (207 to 209 atoms): 33 to 327 s each on 16 vCPUs (AMD EPYC, Intel Xeon).", "search of the defect's forms with the learned potential PET-MAD, 4 runs (207 to 209 atoms): 224 to 664 s each on 16 vCPUs (AMD EPYC).", "r²SCAN single point with a search for lower states in our DFT code, 8 runs (207 to 209 atoms): 71 to 573 s each on 16 vCPUs (AMD EPYC, Intel Xeon).", "r²SCAN rough single points on the proposed forms in our DFT code, 7 runs (207 to 209 atoms): 20 to 97 s each on 16 vCPUs (AMD EPYC, Intel Xeon, Intel Xeon 6975P-C).", "HSE06 relaxation in our DFT code, 2 runs (208 to 209 atoms): 215 to 534 s each on 16 vCPUs (AMD EPYC).", "HSE06 single point with a search for lower states in our DFT code, 7 runs (207 to 209 atoms): 24 to 31 s each on one H200.", "HSE06 relaxation in our DFT code, 6 runs (207 to 209 atoms): 12 to 25 s each on one H200.", "HISS single point with a search for lower states in our DFT code, 4 runs (207 to 208 atoms): 46 to 59 s each on one H200.", "TASK single point with a search for lower states in our DFT code, 4 runs (207 to 208 atoms): 73 to 191 s each on 16 vCPUs (AMD EPYC, Intel Xeon).", "r²SCAN relaxation in our DFT code, 2 runs (208 atoms): 9 to 12 s each on one H100.", "relaxations with a learned potential, and not DFT, 7 runs (208 to 209 atoms): 6 to 11 s each on one shared H100.", "r²SCAN single point with a search for lower states in our DFT code (208 atoms): 9 s on one H100.", "HSE06 relaxation in our DFT code (208 atoms): 13 s on one H100.", "HSE06 single point with a search for lower states in our DFT code (208 atoms): 27 s on one H100.", "HISS single point with a search for lower states in our DFT code (208 atoms): 40 s on one H100.", "r²SCAN displacements of hydrogen in our DFT code (208 atoms): 602 s on 16 vCPUs (Intel Xeon)."]}